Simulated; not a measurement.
{"formula": "Y2NbIr4Si3", "space_group": "P-4m2", "property": "orbital make-up of the electronic states", "method": {"name": "r²SCAN, with Löwdin's projections of the states", "program": "our DFT code", "known_error": "In our tests on 61 crystals, our DFT code and VASP agreed within 0.05 eV on a centre and 1 point on a share nine times in ten, but another choice of orbitals often changes a share by 10 to 60% of itself, and typically moves a centre by 0.1 eV, or by 0.3 for an early metal's d and 0.7 for a metal's p."}, "notes": ["Our DFT code projects the states on free atoms' orbitals, made orthogonal by Löwdin's method, and our own script averages over energy, so counts and shares are approximate.", "A shell's centre is the mean energy of the middle 80% of its filled states, over all its element's atoms, and its marks are the means around their 10% and 90% points. Its count includes its share of the bonds, so a formally empty shell has one too.", "Energies are from the Fermi level, and states are counted down to −12 eV, or −17 for Y 4d, Nb 4d and Si 3p. A shell may have gaps between its marks, so its centre is a mean and needn't be a level. Weight in a distant band can pull a mark far out, and the centre too.", "Densities of states are of both spins, and are converged to about 5%, except beside narrow peaks and in dips. Those at the Fermi level are averaged over about 0.1 eV, so beside a steep edge they take in its tail.", "The rest of the states lies in shells that aren't named, such as most elements' outer s, or in no orbital, as between the atoms. Most metals' empty p shells aren't projected on, so their neighbours' counts and shares take in part of that weight.", "The d shell of Y is wide enough to take in part of the neighbours' states, so its weight in the filled states and at the Fermi level can be too high.", "These states are calculated without spin–orbit coupling, which would split Ir 5d."], "values": {"filled_shells": {"Y 4d": {"electrons_per_atom": 2.0, "centre_eV": -2.86, "lower_mark_eV": -7.4, "upper_mark_eV": -0.4}, "Nb 4d": {"electrons_per_atom": 4.2, "centre_eV": -3.08, "lower_mark_eV": -5.8, "upper_mark_eV": -0.4}, "Ir 5d": {"electrons_per_atom": 8.1, "centre_eV": -3.55, "lower_mark_eV": -5.7, "upper_mark_eV": -1.6}, "Si 3p": {"electrons_per_atom": 2.9, "centre_eV": -4.26, "lower_mark_eV": -6.4, "upper_mark_eV": -1.0}}, "states_at_the_fermi_level_per_eV_per_atom": 0.57, "mean_states_per_eV_per_atom_in_ranges_from_the_fermi_level": {"−1.5 to 0 eV": 0.51, "−0.3 to 0 eV": 0.43, "0 to 0.3 eV": 0.65, "0 to 1.5 eV": 0.42}, "shares_at_the_fermi_level_percent": {"Nb 4d": 26, "Ir 5d": 24, "Y 4d": 23, "Si 3p": 14, "the rest": 12}, "states_at_the_fermi_level_per_eV_per_atom_of_its_element": {"Y 4d": 0.67, "Nb 4d": 1.5, "Ir 5d": 0.34, "Si 3p": 0.27}}, "structure": {"cell": {"a": 4.085, "c": 10.374}, "sites": [["Y", "2g", 0, 0.5, 0.2633], ["Nb", "1a", 0, 0, 0], ["Ir", "1c", 0.5, 0.5, 0.5], ["Ir", "1d", 0, 0, 0.5], ["Ir", "2g", 0, 0.5, 0.8557], ["Si", "1b", 0.5, 0.5, 0], ["Si", "2g", 0, 0.5, 0.6254]], "relaxed_in": "r²SCAN", "starting_structure": "a calculated one from the Alexandria database"}, "ground_state": {"method": "r²SCAN", "program": "our DFT code", "energy_above_hull_meV_per_atom": 7, "magnetic_order": "none"}, "notes_on_the_results": {"notes": ["Within 1.5 eV of the Fermi level the density of states, per eV and atom and averaged over about 0.1 eV, is highest (0.72) at +0.10 eV. Within 1.5 eV of the Fermi level it is lowest (0.20) at +1.20 eV."]}, "run_times": {"this_property": ["Our DFT code, r²SCAN single point with density of states (10 atoms, 324 k-points, 1,792-point k-mesh for the density of states): 26 s on 16 vCPUs (AMD EPYC)."]}}